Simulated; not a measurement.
{"material": "amorphous Si₈₅H₈C₇ at 2.114 g/cm³", "nominal_atomic_percent": {"C": 7.0, "H": 8.0, "Si": 85.0}, "how_its_cells_were_made": "Learned potentials (NEPs) cooled 6 melts of about 105 atoms (starting temperature 2400 to 2500 K) at 5.3 to 89 K/ps, at the stated density. Of several coolings of each, the amorphous one of lowest energy was annealed by the learned potential PET-MAD. The amorphous ones were 5 from NEP89 and 1 from the NEP fitted to PBEsol. VASP, in r²SCAN+rVV10 without spin, then relaxed each glass's atoms at 0 K. Springs hindered gas molecules from forming while it was hot. The density is an input. So fast a quench leaves far more dangling bonds than a real film has, and the composition may really crystallise or unmix.", "cell": "Number 5 of 6. One cell's values scatter about the glass's.", "atoms_in_the_cell": {"C": 8, "H": 8, "Si": 91}, "structure": {"method": "A learned potential's quench, last relaxed in r²SCAN+rVV10 by our DFT code.", "cubic_cell_side_angstrom": 12.784, "positions_angstrom": {"C": [[1.54, 12.46, 6.17], [10.95, 5.22, 8.07], [1.03, 2.26, 4.77], [11.41, 4.28, 3.56], [12.6, 2.5, 7.71], [6.07, 11.36, 11.76], [0.32, 4.96, 6.02], [3.99, 0.92, 11.8]], "H": [[1.19, 1.11, 11.56], [0.64, 1.43, 4.17], [0.74, 0.5, 1.97], [8.43, 12.78, 11.06], [10.26, 12.5, 0.64], [4.16, 0.92, 0.11], [11.24, 3.55, 2.76], [10.85, 12.2, 10.73]], "Si": [[12.49, 5.73, 3.06], [12.72, 4.47, 7.79], [12.39, 8.64, 9.0], [6.97, 11.37, 0.74], [9.76, 4.32, 6.79], [5.99, 4.77, 5.62], [3.14, 2.62, 7.51], [9.83, 0.88, 8.04], [2.7, 10.9, 9.68], [2.91, 7.01, 10.32], [4.71, 6.92, 8.79], [4.84, 9.39, 2.72], [11.86, 10.78, 8.21], [12.19, 12.31, 10.05], [10.51, 9.75, 2.59], [9.53, 11.25, 8.11], [6.5, 0.89, 5.96], [3.83, 1.62, 2.29], [12.71, 6.66, 5.16], [2.89, 7.27, 7.34], [12.21, 9.05, 11.29], [6.29, 5.15, 9.09], [8.41, 3.28, 2.99], [8.85, 7.77, 8.91], [10.0, 9.64, 11.93], [5.77, 0.16, 2.34], [6.56, 9.78, 10.75], [0.92, 10.97, 11.31], [2.08, 5.7, 5.81], [4.75, 7.58, 4.15], [8.88, 6.92, 4.32], [11.05, 2.33, 6.56], [2.41, 1.96, 11.56], [3.87, 7.4, 12.49], [1.36, 5.2, 9.71], [9.73, 4.74, 4.35], [1.89, 3.97, 0.12], [4.92, 4.04, 10.65], [10.22, 4.66, 9.72], [11.09, 3.11, 11.19], [7.67, 1.76, 7.8], [7.28, 4.17, 1.11], [5.97, 0.86, 9.06], [6.14, 3.99, 3.42], [5.52, 1.85, 11.13], [4.96, 3.64, 1.44], [11.79, 1.76, 9.27], [6.44, 11.36, 5.69], [6.95, 0.0, 10.94], [2.49, 11.88, 4.41], [4.89, 11.44, 3.9], [0.13, 11.03, 6.1], [0.02, 4.87, 11.64], [10.73, 7.84, 5.61], [4.52, 0.82, 7.3], [4.67, 10.39, 6.96], [12.43, 3.51, 4.96], [6.71, 6.98, 5.37], [1.49, 8.33, 2.85], [2.93, 11.9, 7.46], [9.62, 7.48, 0.21], [6.78, 9.15, 1.52], [2.47, 11.14, 0.34], [1.23, 1.62, 6.56], [8.78, 9.88, 9.97], [6.85, 1.71, 3.73], [12.16, 7.85, 1.97], [2.12, 12.74, 2.13], [1.62, 9.69, 4.77], [4.15, 11.79, 11.57], [1.81, 4.62, 2.45], [3.02, 9.05, 1.25], [8.81, 8.19, 2.34], [7.77, 6.18, 12.42], [10.87, 7.15, 7.9], [2.84, 3.37, 9.71], [8.53, 10.29, 6.16], [10.73, 10.16, 4.97], [6.19, 7.98, 12.33], [2.63, 2.94, 3.97], [1.97, 8.67, 9.01], [11.96, 7.04, 12.54], [5.62, 9.09, 8.65], [3.55, 8.77, 5.74], [9.52, 11.21, 0.84], [3.73, 4.05, 5.8], [3.97, 5.06, 12.64], [2.73, 6.46, 3.6], [7.43, 4.02, 7.32], [8.23, 5.86, 10.16], [7.38, 8.4, 7.18]]}}, "density": {"method": "It's an input.", "g_per_cm3": 2.11}, "pressure": {"method": "The static pressure at that density, in r²SCAN+rVV10 by our DFT code.", "known_error": "It was within 1.5 GPa of VASP's in 19 films. It depends on the quench, and isn't a prediction of a deposited film's stress.", "gpa": -2.4}, "thermal_conductivity": {"method": "Calculated by the harmonic theory of Allen and Feldman, in r²SCAN+rVV10 without spin, by our plane-wave PAW DFT code. That relaxed the cell's atoms again at its volume, to 0.003 eV/Å, and found its force constants by perturbation theory, at 500 eV and the k-point (¼, ¼, ¼). They were interpolated to 4×4×4 wavevectors. The long-ranged forces of the Born charges are left out in this cell, where the filled and empty levels at that k-point, which may be a defect's, lie within 0.5 eV, and the levels there are smeared by 0.05 eV. A mode's diffusivity sums its couplings to the others by the heat flux, and we gave that sum's delta function a Gaussian's standard deviation of 1.1 meV, which is four spacings of the lower half of the modes. The modes have Bose–Einstein statistics, and the structure is frozen at every temperature. Anharmonicity, the long free paths of sound waves, any electrons' heat and a film's interfaces are left out.", "known_error": "It failed its check, and can read far too low. For 17 films of silicon nitride, silicon and carbon at room temperature, it gave a median 0.7 of the measured value, and 0.4 to 1.0 for eight in ten. It told them apart no better than one constant does. Hydrogenated silicon came out at a third of the measured value, and a bulk diamond-like carbon at under a tenth. Three carbon films read 0.8 to 1.5 at room temperature, and 0.4 to 0.9 at 100 K.", "cautions": ["Some of these results are doubtful; see the notes after them."], "at_300_k_w_per_m_k": 0.635, "along_x_y_and_z_at_300_k_w_per_m_k": [0.644, 0.625, 0.636], "by_temperature_w_per_m_k": {"100 K": 0.383, "150 K": 0.502, "200 K": 0.57, "250 K": 0.61, "300 K": 0.635, "400 K": 0.662, "500 K": 0.676, "600 K": 0.684}, "notes_on_the_results": {"cautions": ["In this cell, halving or doubling the Gaussian changes the value at 100 K by 16%."]}}, "run_times": ["r²SCAN+rVV10 relaxation, perturbation theory and Allen–Feldman sums in our DFT code (107 atoms): 1,601 s on 16 vCPUs (AMD EPYC)."]}